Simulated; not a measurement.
{"material": "Hf0.5Zr0.5O2 with Ba on 3.12% of the cation sites and compensating vacancies on 1.56% of the O sites, as a (111) film at -2% biaxial strain", "series": ["Hf0.5Zr0.5O2 with 1 X on cation sites and 1 anion vacancy, in a cell of 32 formula units, as a (111) film at -2% strain: the element X changes", "Hf0.5Zr0.5O2 with 1 Ba on cation sites and 1 anion vacancy, in a cell of 32 formula units, as a (111) film: the strain changes", "Fluorite oxides with 1 Ba on cation sites and 1 anion vacancy, in a cell of 32 formula units, as a (111) film at -2% strain: the host changes", "Hf0.5Zr0.5O2 with n Ba on cation sites and n anion vacancies, in a cell of 32 formula units, as a (111) film at -2% strain: the number n changes"], "method": "Plane-wave PAW DFT in our DFT code, with static nuclei, in a neutral periodic cell of 32 formula units, Zr16Hf15BaO63. Structures were searched with the learned potential PET-MAD, which also proposed the steps, and relaxed on r²SCAN+rVV10's forces at the k-point (¼, ¼, ¼). Values in r²SCAN, PBEsol and LDA are each relaxed again in that functional, on its own lattice, and HSE06's are single points on the r²SCAN+rVV10 structures. Energies, gaps and charges are taken on four k-points that include Γ, after a search for lower electronic states, which also tries spin in the main method, and in the others if the gap is narrow. A gap is between the last filled and the first empty level there, a defect's included. The smooth cutoff is centred at 570 eV, or 510 eV in HSE06. The film is a bulk cell with no surfaces, whose plane is held at this strain from the same composition's stress-free polar phase (positive is tensile). It can stretch and shear out of that plane. The polar phase's long axis is a, its polar and spacer layers alternate along b, and its polar axis is c. Space groups are those of the pure oxides. Each phase was tested for a plateau by relaxing its atoms further, towards 0.001 eV/Å, and then its cell if they moved, and any fall of over 0.5 meV per formula unit was kept. The cations are in one fixed quasi-random arrangement. Coordinations are Hoppe's effective ones, with their weighted bond lengths. PET-MAD tried each compensating vacancy or guest anion on each site in turn, separately in each stress-free phase. The search for the tetragonal phase leans against forms in which Hf and Zr lose their eighth bond, and of two searches for a sevenfold phase, one that keeps it whole is preferred to one that half collapses. Each rival phase is clamped to the same plane, in the lowest of the orientations that fit it best. The polar phase has the film's named orientation, and is listed again in its own lowest one, which is the fair match for its rivals. Lattices are in the first one's axes. The orientations that are tried follow the pure phase's shape and symmetry, so with dopants or vacancies an untried one can lie lower. The other methods keep the main one's orientations, which needn't be their lowest, as the functionals differ in how far they favour a denser one. A phase that wasn't found may last in an orientation that fits less well. Two cells' levels are lined up by the mean electrostatic potential at their O atoms. There is no vibrational, surface or interface energy.", "known_errors": ["The checks against measurements give mean differences, for r²SCAN+rVV10 unless another method is named. Our marks were set beforehand. A value's is in brackets, and changes between compositions or stresses have to be within 50% of their size, with 80% going the right way.", "The polar phase's lattice constants, against measured ones of HfO2 with Ce, Y or Zr and of ZrO2: 0.6% off on 16 values (mark 1%). This met our marks.", "The HSE06 gap, against a film of Hf0.5Zr0.5O2: 6% too high on 1 value (mark 10%). This met our marks.", "The tetragonal phase's energy over the monoclinic's at 0 K, against the heats of that change in hot HfO2 and ZrO2: 28% too high on 2 values (mark 30%); the change is 98% off. This missed our marks.", "Whether the dopants with which one lab found a high remanent polarisation (Y, La, Sr, Ba, Nd, Sm and Er) favour polar over monoclinic HfO2, at 6.25%, more than those with a low one (Al, Ga, In, Mg, Co and Ni): 42 of 42 pairs go the right way. This met our marks. The order within either group wasn't tested.", "Which way HfO2's phases move with more Y, Sr, Ba, Mg or Ce, against experiment: 5 of 6 go the right way. This met our marks. The wrong one is Mg's.", "Other dopants weren't checked, nor the effects of vacancies or strain.", "VASP's r²SCAN+rVV10 differs by 6% on 23 energies (of 36 meV per formula unit on average).", "In undoped crystals, on 33 energies (of 47 meV per formula unit on average), the differences from the RPA are 6% for r²SCAN+rVV10, 33% for r²SCAN, 13% for PBEsol, 35% for LDA and 50% for HSE06.", "A doped cell's stress-free phases are searched twice, the second time harder. So a lower form may remain.", "Another quasi-random arrangement of the dopants changed 84 energies between phases by 24% on average, and 28 meV per formula unit at most."], "doubts": ["Some of these results are doubtful; see the notes after them."], "energy_over_the_polar_phase_meV_per_formula_unit": {"antipolar orthorhombic (Pbca)": {"r²SCAN+rVV10": -29.7, "r²SCAN": -26.5, "PBEsol": -25.8, "LDA": -27.7, "HSE06": -25.3, "methods_agree_on_the_sign": "yes"}, "tetragonal (P4₂/nmc)": {"r²SCAN+rVV10": 17.4, "r²SCAN": 12.7, "PBEsol": 8.8, "LDA": 5.4, "HSE06": 3.5, "methods_agree_on_the_sign": "yes"}, "best-oriented polar": {"r²SCAN+rVV10": 0.0, "r²SCAN": 0.0, "PBEsol": 0.0, "LDA": 0.0, "HSE06": 0.0, "methods_agree_on_the_sign": "too close to tell"}}, "lowest_of_these": {"r²SCAN+rVV10": "antipolar", "r²SCAN": "antipolar", "PBEsol": "antipolar", "LDA": "antipolar", "HSE06": "antipolar"}, "changes": {"from": "Hf0.5Zr0.5O2 with Ba on 3.12% of the cation sites and compensating vacancies on 1.56% of the O sites, as a (111) film at 0% biaxial strain", "the antipolar orthorhombic (Pbca) phase's energy over that of the polar phase in the film's named orientation, in meV per formula unit": {"r²SCAN+rVV10": -13.5, "r²SCAN": -12.9, "PBEsol": -12.2, "LDA": -13.1, "HSE06": -12.5, "methods_agree_on_the_sign": "yes"}, "the tetragonal (P4₂/nmc) phase's energy over that of the polar phase in the film's named orientation, in meV per formula unit": {"HSE06": -36.2, "methods_agree_on_the_sign": "yes", "note": "In the other case the tetragonal cell has lost many of its eighth bonds."}, "the best-oriented polar phase's energy over that of the polar phase in the film's named orientation, in meV per formula unit": {"r²SCAN+rVV10": 0.0, "r²SCAN": 0.0, "PBEsol": 0.0, "LDA": 0.0, "HSE06": 0.0, "methods_agree_on_the_sign": "too close to tell"}, "the polar phase's gap, in eV": {"r²SCAN+rVV10": 0.01, "r²SCAN": 0.02, "PBEsol": 0.0, "LDA": -0.01, "HSE06": 0.01, "methods_agree_on_the_sign": "too close to tell"}, "the polar phase's last filled and first empty levels, in eV": {"HSE06": [0.03, 0.04]}}, "phases": {"polar orthorhombic (Pca2₁)": {"search": "PET-MAD relaxed 17 starts, of which 17 kept this phase, and r²SCAN+rVV10 refined 1.", "r²SCAN+rVV10": {"a_b_c_A": [5.225, 5.007, 5.051], "angles_deg": [88.6, 88.7, 88.6], "volume_per_cation_site_A3": 33.01, "by_element": {"Ba": {"coordination": 6.9, "bond_A": 2.579, "bader_charge_e": 1.52}, "Hf": {"coordination": 6.7, "bond_A": 2.115, "bader_charge_e": 2.72}, "Zr": {"coordination": 6.7, "bond_A": 2.131, "bader_charge_e": 2.68}, "O": {"coordination": 3.3, "bond_A": 2.123, "bader_charge_e": -1.35}}, "mean_anion_shifts_from_fluorite_A": {"tetragonal_along_a": 0.349, "polar_along_c": 0.305, "antipolar_along_c": 0.302}, "mean_stress_in_the_plane_GPa": -8.3, "rms_shift_from_the_pure_phase_A": 0.14}, "r²SCAN": {"a_b_c_A": [5.239, 5.021, 5.07], "angles_deg": [88.5, 88.7, 88.6]}, "PBEsol": {"a_b_c_A": [5.215, 5.004, 5.047], "angles_deg": [88.5, 88.6, 88.6]}, "LDA": {"a_b_c_A": [5.172, 4.965, 5.0], "angles_deg": [88.6, 88.7, 88.6]}, "gap_eV": {"r²SCAN+rVV10": 4.33, "r²SCAN": 4.34, "PBEsol": 3.79, "LDA": 3.78, "HSE06": 5.41}, "lowest_sites_found": [{"what": "anion vacancy", "bonded_sites": ["Ba", "Hf", "Zr"], "nearest_dopant_A": 2.1}]}, "monoclinic (P2₁/c)": {"search": "PET-MAD relaxed 2 starts, of which 0 kept this phase, and r²SCAN+rVV10 refined 1.", "not_found": "In r²SCAN+rVV10 it distorted past our own limits for counting it as that phase. It ended 0.32 Å rms from the pure monoclinic phase, with 2 atoms over 0.7 Å from its sites, and 49% of the way to the tetragonal phase. That end lies at +21.2 meV per formula unit from the polar phase."}, "antipolar orthorhombic (Pbca)": {"search": "PET-MAD relaxed 19 starts, of which 19 kept this phase, and r²SCAN+rVV10 refined 2.", "r²SCAN+rVV10": {"a_b_c_A": [5.224, 4.989, 5.067], "angles_deg": [88.6, 88.5, 88.8], "volume_per_cation_site_A3": 32.99, "by_element": {"Ba": {"coordination": 7.2, "bond_A": 2.611, "bader_charge_e": 1.53}, "Hf": {"coordination": 6.7, "bond_A": 2.117, "bader_charge_e": 2.72}, "Zr": {"coordination": 6.7, "bond_A": 2.136, "bader_charge_e": 2.68}, "O": {"coordination": 3.3, "bond_A": 2.125, "bader_charge_e": -1.35}}, "mean_stress_in_the_plane_GPa": -6.6}, "r²SCAN": {"a_b_c_A": [5.236, 5.003, 5.083], "angles_deg": [88.6, 88.5, 88.8]}, "PBEsol": {"a_b_c_A": [5.216, 4.984, 5.061], "angles_deg": [88.6, 88.5, 88.8]}, "LDA": {"a_b_c_A": [5.174, 4.945, 5.018], "angles_deg": [88.6, 88.4, 88.8]}, "gap_eV": {"r²SCAN+rVV10": 4.42, "r²SCAN": 4.42, "PBEsol": 3.88, "LDA": 3.87, "HSE06": 5.53}, "last_filled_and_first_empty_levels'_shifts_from_the_polar_phase_eV": {"HSE06": [-0.07, 0.05]}, "lowest_sites_found": [{"what": "anion vacancy", "bonded_sites": ["Ba", "Hf", "Hf"], "nearest_dopant_A": 2.0}]}, "tetragonal (P4₂/nmc)": {"search": "PET-MAD relaxed 19 starts, of which 18 kept this phase, and r²SCAN+rVV10 refined 4.", "r²SCAN+rVV10": {"a_b_c_A": [5.119, 5.107, 5.186], "angles_deg": [86.0, 88.4, 88.7], "volume_per_cation_site_A3": 33.79, "by_element": {"Ba": {"coordination": 8.1, "bond_A": 2.616, "bader_charge_e": 1.53}, "Hf": {"coordination": 6.6, "bond_A": 2.128, "bader_charge_e": 2.72}, "Zr": {"coordination": 6.5, "bond_A": 2.136, "bader_charge_e": 2.69}, "O": {"coordination": 3.3, "bond_A": 2.136, "bader_charge_e": -1.36}}, "mean_stress_in_the_plane_GPa": -2.3, "rms_shift_from_the_pure_phase_A": 0.33, "share_of_Hf_and_Zr_with_eight_bonds_of_those_that_vacancies_allow": 0.33}, "r²SCAN": {"a_b_c_A": [5.14, 5.145, 5.242], "angles_deg": [85.4, 87.9, 88.4]}, "PBEsol": {"a_b_c_A": [5.122, 5.128, 5.208], "angles_deg": [85.5, 87.9, 88.3]}, "LDA": {"a_b_c_A": [5.069, 5.05, 5.092], "angles_deg": [86.6, 88.8, 88.8]}, "gap_eV": {"r²SCAN+rVV10": 4.5, "r²SCAN": 4.45, "PBEsol": 3.93, "LDA": 3.96, "HSE06": 5.64}, "last_filled_and_first_empty_levels'_shifts_from_the_polar_phase_eV": {"HSE06": [-0.01, 0.22]}, "lowest_sites_found": [{"what": "anion vacancy", "bonded_sites": ["Ba", "Hf", "Hf", "Hf"], "nearest_dopant_A": 2.0}]}, "best-oriented polar": {"search": "PET-MAD relaxed 20 starts, of which 20 kept this phase, and r²SCAN+rVV10 refined 2.", "r²SCAN+rVV10": {"a_b_c_A": [5.225, 5.007, 5.051], "angles_deg": [88.6, 88.7, 88.6], "volume_per_cation_site_A3": 33.01, "by_element": {"Ba": {"coordination": 6.9, "bond_A": 2.579, "bader_charge_e": 1.52}, "Hf": {"coordination": 6.7, "bond_A": 2.115, "bader_charge_e": 2.72}, "Zr": {"coordination": 6.7, "bond_A": 2.131, "bader_charge_e": 2.68}, "O": {"coordination": 3.3, "bond_A": 2.123, "bader_charge_e": -1.35}}, "mean_stress_in_the_plane_GPa": -8.3}, "r²SCAN": {"a_b_c_A": [5.239, 5.021, 5.07], "angles_deg": [88.5, 88.7, 88.6]}, "PBEsol": {"a_b_c_A": [5.215, 5.004, 5.047], "angles_deg": [88.5, 88.6, 88.6]}, "LDA": {"a_b_c_A": [5.172, 4.965, 5.0], "angles_deg": [88.6, 88.7, 88.6]}, "gap_eV": {"r²SCAN+rVV10": 4.33, "r²SCAN": 4.34, "PBEsol": 3.79, "LDA": 3.78, "HSE06": 5.41}, "last_filled_and_first_empty_levels'_shifts_from_the_polar_phase_eV": {"HSE06": [0.0, 0.0]}}, "non-polar orthorhombic (Pbcn)": {"not_found": "It wasn't found without stress, so it wasn't tried as a film."}}, "r²SCAN+rVV10_structure_of_the_polar_phase": {"cell_A": [[10.447, 0.129, 0.123], [0.114, 10.013, 0.123], [0.114, 0.129, 10.101]], "fractional_positions": {"Ba": "0.9921 0.9623 0.9906", "Hf": "0.0199 0.0101 0.4980; 0.9862 0.2433 0.7485; 0.0178 0.5038 0.4990; 0.9850 0.7421 0.2626; 0.2677 0.2416 0.4990; 0.2730 0.7436 0.5026; 0.4823 0.2432 0.2481; 0.4845 0.2429 0.7487; 0.5112 0.5044 0.0024; 0.5164 0.5071 0.5026; 0.4821 0.7430 0.2527; 0.7362 0.0175 0.7466; 0.7669 0.2448 0.0006; 0.7710 0.2411 0.4982; 0.7461 0.7359 0.0124", "Zr": "0.9873 0.2405 0.2439; 0.0135 0.5178 0.0011; 0.9878 0.7369 0.7269; 0.2340 0.0134 0.2539; 0.2371 0.0154 0.7504; 0.2617 0.2391 0.9973; 0.2343 0.5131 0.2495; 0.2370 0.5103 0.7524; 0.2728 0.7440 0.0004; 0.5181 0.0114 0.0005; 0.5184 0.0119 0.4994; 0.4872 0.7440 0.7501; 0.7369 0.0165 0.2473; 0.7351 0.5080 0.2554; 0.7370 0.5080 0.7544; 0.7634 0.7430 0.5044", "O": "0.1343 0.1485 0.1278; 0.1214 0.1532 0.3772; 0.1299 0.1483 0.6206; 0.1272 0.1638 0.8671; 0.0655 0.4208 0.1833; 0.1860 0.4127 0.4320; 0.0676 0.4166 0.6829; 0.1857 0.4235 0.9379; 0.1265 0.6617 0.1255; 0.1207 0.6472 0.3785; 0.1362 0.6451 0.6207; 0.1128 0.6626 0.8741; 0.0644 0.9183 0.2360; 0.1951 0.9206 0.4534; 0.0618 0.9185 0.6994; 0.2126 0.9158 0.9307; 0.3844 0.1070 0.1241; 0.3708 0.1080 0.3749; 0.3846 0.1098 0.6247; 0.3732 0.1070 0.8730; 0.3161 0.3418 0.1832; 0.4367 0.3411 0.4333; 0.3163 0.3420 0.6801; 0.4339 0.3415 0.9294; 0.3825 0.6059 0.1283; 0.3695 0.6067 0.3771; 0.3856 0.6072 0.6268; 0.3689 0.6072 0.8759; 0.3176 0.8407 0.1863; 0.4405 0.8413 0.4332; 0.3190 0.8396 0.6835; 0.4531 0.8356 0.9390; 0.6286 0.1503 0.1225; 0.6211 0.1506 0.3730; 0.6325 0.1515 0.6224; 0.6167 0.1476 0.8740; 0.5664 0.4117 0.1842; 0.6845 0.4121 0.4351; 0.5684 0.4153 0.6874; 0.6837 0.4166 0.9359; 0.6241 0.6425 0.1320; 0.6165 0.6486 0.3803; 0.6340 0.6456 0.6303; 0.6163 0.6450 0.8813; 0.5746 0.9085 0.1812; 0.6901 0.9154 0.4319; 0.5695 0.9167 0.6851; 0.7104 0.9175 0.9343; 0.8733 0.1180 0.1285; 0.8730 0.1040 0.3752; 0.8844 0.1056 0.6222; 0.8572 0.1277 0.8630; 0.8186 0.3471 0.1774; 0.9352 0.3420 0.4282; 0.8169 0.3427 0.6738; 0.9297 0.3589 0.9218; 0.8760 0.6109 0.1271; 0.8675 0.6079 0.3780; 0.8823 0.5998 0.6257; 0.8695 0.6439 0.8793; 0.8256 0.8453 0.1733; 0.9418 0.8302 0.4563; 0.8162 0.8418 0.6883"}}, "notes_on_the_results": {"doubts": ["The cell that is listed as tetragonal is so only on average. It has distorted with the cell's own period, and only 33% of the Hf and Zr that could have eight bonds keep them. An undistorted tetragonal phase would lie higher."]}, "run_times": ["one phase's search with PET-MAD, and its r²SCAN+rVV10 relaxations in our DFT code, 5 runs (95 atoms): 437 to 1,236 s each on 4 vCPUs (AMD EPYC).", "one phase's search with PET-MAD, and its r²SCAN+rVV10 relaxations in our DFT code, 5 runs (95 atoms): 582 to 2,456 s each on 8 vCPUs (AMD EPYC).", "tighter r²SCAN+rVV10 relaxations of the phases in our DFT code, 5 runs (95 atoms): 66 to 114 s each on 8 vCPUs (AMD EPYC 9755, Intel Xeon).", "one phase's r²SCAN+rVV10 relaxations in our DFT code as a clamped film, with starts and steps from PET-MAD, 5 runs (95 atoms): 131 to 528 s each on 8 vCPUs (AMD EPYC, AMD EPYC 9755).", "r²SCAN+rVV10 single points in our DFT code, with a search for lower electronic states and Bader charges (95 atoms): 1,611 s on 8 vCPUs (AMD EPYC 9755).", "the phases, bands and saddle relaxed again in r²SCAN, in our DFT code, with steps from PET-MAD (95 atoms): 1,602 s on 8 vCPUs (Intel Xeon 6975P-C).", "tighter r²SCAN relaxations of the phases in our DFT code (95 atoms): 227 s on 8 vCPUs (AMD EPYC 9755).", "r²SCAN single points in our DFT code, with a search for lower electronic states (95 atoms): 773 s on 8 vCPUs (AMD EPYC 9755).", "the phases, bands and saddle relaxed again in PBEsol, in our DFT code, with steps from PET-MAD (95 atoms): 971 s on 8 vCPUs (AMD EPYC 9755).", "tighter PBEsol relaxations of the phases in our DFT code (95 atoms): 202 s on 8 vCPUs (AMD EPYC 9755).", "PBEsol single points in our DFT code, with a search for lower electronic states (95 atoms): 148 s on 8 vCPUs (AMD EPYC 9755).", "the phases, bands and saddle relaxed again in LDA, in our DFT code, with steps from PET-MAD (95 atoms): 1,317 s on 8 vCPUs (AMD EPYC 9755).", "tighter LDA relaxations of the phases in our DFT code (95 atoms): 164 s on 8 vCPUs (AMD EPYC 9755).", "LDA single points in our DFT code, with a search for lower electronic states (95 atoms): 161 s on 8 vCPUs (AMD EPYC 9755).", "HSE06 single points in our DFT code, with a search for lower electronic states, 3 runs (95 atoms): 13 to 66 s each on one H100."]}